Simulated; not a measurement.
{"fragment": "CNH", "formula": "CHN", "face": "Ir(111)", "about": "Part of a network of reactions for the thermal atomic layer deposition of Ir on itself. The slab was cut from the crystal at rev-vdW-DF2's lattice (a = 3.859 Å), and is 11.1 Å thick, with its lowest 67% of atoms held. In rev-vdW-DF2's tests of this slab with Cl, CO and an adatom, a finer k-mesh than the energies' moved an energy of adsorption by up to 0.02 eV (1.0%), a wider cell (where the site was the same) by 0.05 eV (2.3%), and more held layers by 0.06 eV (2.9%), where the percentages are of those energies' mean size.", "method": "Plane-wave PAW DFT. rev-vdW-DF2 made the structures and vibrations, from starts that learned potentials proposed, and r²SCAN+rVV10, optB88-vdW and RPBE are single points on those structures. optB88-vdW is close kin to rev-vdW-DF2, so their agreement shows little, and RPBE has no dispersion, so it binds large fragments too weakly. A star marks what is adsorbed. Each fragment is alone in its cell on a clean face, where a film that grows is crowded and rough. Energies are electronic, with no zero-point energy unless they say so. The slab is Ir96, with its lowest 64 atoms held, in a cell of 1.03 nm² by 27.5 Å, with a dipole correction. Its k-mesh is 2×2 shifted for structures and 3×3 shifted for energies, which are extrapolated from a Gaussian smearing of 0.2 eV. Each energy had a search for lower electronic states. rev-vdW-DF2's also tested for a magnet, and the other methods have spin only where it found one. Free molecules and solids were relaxed in rev-vdW-DF2 too, in cells and meshes of their own, and each method has one cutoff for them and the slab. Atoms count as bonded within 1.22 times the sum of their covalent radii plus 0.1 Å, and hollows of different stacking aren't told apart. Wavenumbers are with the slab held still, so by the reduced mass the stretch of a bond to one of its atoms is too low, by up to about half where that atom is much the lighter.", "search": "The learned potential PET-MAD relaxed 40 starts, which were made by docking it at random sites. It then tried 16 changes to the lowest. Another learned potential relaxed 96 more starts. DFT relaxed 4 of the proposed structures.", "known_errors": ["Against 9 binding energies of H, O and small molecules on Ru, Rh and Ir, derived from measurements, the mean absolute error was 0.33 eV (29% of the mean size) in rev-vdW-DF2, 0.49 (43%) in r²SCAN+rVV10, 0.33 (29%) in optB88-vdW and 0.29 (25%) in RPBE. In rev-vdW-DF2, all of them were too strong. RPBE's error is mostly that of NH₃ and two alkanes, which it binds too weakly or not at all. In rev-vdW-DF2, 7 differences between them of over 0.2 eV (0.61 on average) were 25% off, and 100% had the right sign. So rev-vdW-DF2 missed our pass mark (0.2 eV and 25%, with differences under 50% off and 85% right in sign). Trends between faces are barely tested. No measured case had a halogen, a precursor or a large ligand, or was on Mo or a compound.", "A random 75 early fragments were searched again, about three times as hard and from another seed. In rev-vdW-DF2 that found a state over 0.1 eV lower (3% of a mean formation energy) in 6 of them, by at most 0.8 eV. The larger ones among them had had about 50 to 65 starts on PET-MAD, where later ones have 112."], "formation_energy_eV": {"reaction": "CH4(g) + NH3(g) → CNH* + 3 H2(g)", "rev-vdW-DF2": 1.47, "r²SCAN+rVV10": 1.61, "optB88-vdW": 1.41, "RPBE": 1.93, "range": "0.52 eV, 32% of their mean size (0.20 eV without RPBE)", "signs": "agree"}, "in_rev-vdW-DF2": {"bonded": "C to 1 Ir", "bonds_to_the_slab_Å": {"C1–Ir(s)": [1.86]}, "own_bonds_Å": {"C1–N2": 1.19, "N2–H3": 1.01}, "bader_charge_e": -0.03, "bader_charges_e": {"C1": 0.81, "N2": -1.33, "H3": 0.49}, "work_function_eV": {"clean": 5.75, "with_it": 4.96}, "d_band_centre_of_the_bonded_atoms_when_clean_eV": -2.13, "largest_move_of_a_slab_atom_Å": 0.21, "wavenumbers_cm-1": "59 65 99 382 408 447 533 1972 3621", "poses_and_their_eV_above_it_on_the_structures_mesh": [["C to 1 Ir", 0.0], ["C to 3 Ir; N to 1 Ir", 0.05], ["C to 3 Ir", 0.11], ["C to 3 Ir; N to 1 Ir", 0.12]], "structure_Å": "C1 0.00 0.00 2.07; N2 0.06 -0.04 3.26; H3 -0.41 0.28 4.09; Ir(s) 0.03 -0.02 0.21"}, "run_times": ["a search for a fragment's poses with the learned potential PET-MAD (99 atoms): 192 s on 16 vCPUs (AMD EPYC).", "relaxations with a learned potential, and not DFT (99 atoms): 11 s on one shared H100.", "rev-vdW-DF2 relaxation of a slab, 5 runs (96 to 99 atoms): 58 to 226 s each on 16 vCPUs (AMD EPYC).", "rev-vdW-DF2 single point on a slab, with a search for lower electronic states, 4 runs (96 to 99 atoms): 30 to 649 s each on 16 vCPUs (AMD EPYC).", "r²SCAN+rVV10 single point on a slab, with a search for lower electronic states, 2 runs (96 to 99 atoms): 206 to 349 s each on 16 vCPUs (AMD EPYC).", "optB88-vdW single point on a slab, with a search for lower electronic states, 2 runs (96 to 99 atoms): 52 to 89 s each on 16 vCPUs (AMD EPYC).", "RPBE single point on a slab, with a search for lower electronic states, 2 runs (96 to 99 atoms): 39 to 91 s each on 16 vCPUs (AMD EPYC).", "rev-vdW-DF2 force constants of an adsorbate by finite differences in the DFT code (99 atoms): 754 s on 16 vCPUs (AMD EPYC)."]}